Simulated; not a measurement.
{"formula": "Ag4B9Se9", "space_group": "P-1", "property": "spin–orbit splittings at the band edges", "method": {"name": "r²SCAN with spin–orbit coupling", "program": "dft", "known_error": "In our tests on 11 semiconductors with no atom heavier than tellurium, r²SCAN's split-off energies were typically 5% under the measured ones (in Carrier and Wei, arXiv:cond-mat/0403409), while its gaps are usually too narrow, and its spin splittings have had only one test against measurement (Sakano et al., arXiv:1205.3005)."}, "notes": ["The bands, and so the gap, were made self-consistent with spin–orbit coupling, with no atom moved.", "The crystal has an inversion, which with time reversal keeps every level twofold, so no band's spins are split.", "Coordinates of k are in the reciprocal axes of the conventional cell.", "The remaining notes are on the crystal's structure and ground state.", "r²SCAN puts Cu's and Ag's filled d levels too high, so such a compound's gap is typically 0.6 to 1.1 eV too narrow, and can close."], "values": {"r²SCAN_gap_without_the_coupling_eV": 1.21, "r²SCAN_gap_with_the_coupling_eV": 1.21, "valence_top_at": "zone-boundary point k = (0, 0, 0.5)", "conduction_bottom_at": "Γ", "valence_spin_splitting_meV": 0, "valence_spin_splitting_coefficient_α_eV_Å": 0, "conduction_spin_splitting_meV": 0, "conduction_spin_splitting_coefficient_α_eV_Å": 0}, "structure": {"cell": {"a": 9.585, "b": 9.682, "c": 9.979, "alpha": 80.87, "beta": 84.36, "gamma": 86.18}, "sites": [["Ag", "2i", 0.0521, 0.4051, 0.1024], ["Ag", "2i", 0.391, 0.6179, 0.4934], ["Ag", "2i", 0.3922, 0.6076, 0.0501], ["Ag", "2i", 0.4001, 0.9117, 0.9065], ["B", "2i", 0.0491, 0.829, 0.5349], ["B", "2i", 0.0572, 0.9171, 0.3646], ["B", "2i", 0.0816, 0.9496, 0.644], ["B", "2i", 0.0927, 0.0939, 0.3715], ["B", "2i", 0.1092, 0.1153, 0.5423], ["B", "2i", 0.1666, 0.6631, 0.7748], ["B", "2i", 0.1728, 0.9569, 0.4806], ["B", "2i", 0.2959, 0.3107, 0.3684], ["B", "2i", 0.3442, 0.8483, 0.2568], ["Se", "2i", 0.1126, 0.6291, 0.5967], ["Se", "2i", 0.1545, 0.8314, 0.2079], ["Se", "2i", 0.1661, 0.8578, 0.8145], ["Se", "2i", 0.2198, 0.2117, 0.2332], ["Se", "2i", 0.2367, 0.5022, 0.8992], ["Se", "2i", 0.2444, 0.258, 0.5617], ["Se", "2i", 0.3756, 0.904, 0.4325], ["Se", "2i", 0.4313, 0.4502, 0.3031], ["Se", "2i", 0.488, 0.1845, 0.8655]], "relaxed_in": "r²SCAN", "starting_structure": "a guess, made by putting other elements into another crystal's structure, and relaxing or resizing it with learned potentials"}, "ground_state": {"method": "r²SCAN", "program": "dft", "energy_above_hull_meV_per_atom": 0, "magnetic_order": "none"}, "notes_on_the_results": {"notes": ["Without the coupling, neither edge is a threefold level that lies clear of the other bands, so no split-off energy is given.", "The remaining notes are on the crystal's structure and ground state.", "The crystal's relaxation began in space group P1 with 44 atoms in the primitive cell, and ended within 0.03 Å of the higher symmetry of space group P-1."]}, "run_times": {"this_property": ["r²SCAN+SOC single point with band energies (44 atoms, 12 k-points, with a search for the band edges over many further k-points): 1.8 min on 16 vCPUs (AMD EPYC)."]}}